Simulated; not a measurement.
{"formula": "Sr2TiO4", "space_group": "I4/mmm", "property": "the optical frequencies, with the atoms that move in each", "method": {"name": "lattice dynamics at Γ, starting from the crystal as relaxed in PBE0", "program": "our DFT code", "run_in": "PBE0", "as_run": ["Our DFT code calculated the vibrations at Γ by perturbation theory in PBE0, for the relaxed crystal."], "in_general": "The harmonic frequencies at the zone centre of the primitive cell are calculated in the ground state's own method and magnetic order, for a metal or an insulator. They leave out the longitudinal shift, anharmonicity and the rest of the zone, so they can't show that a crystal is stable. Against 15 or more crystals' measurements, r²SCAN's and HSE06's highest frequency was typically 2 or 3% off, more if soft. Our DFT code gives the force constants, or VASP the forces on displaced atoms, from which our own scripts take them. The scripts impose the crystal's symmetry and the acoustic sum rule, and find the modes."}, "notes": ["Our DFT code calculated the vibrations at Γ by perturbation theory in PBE0, for the relaxed crystal."], "values": {"lowest_optical_vibration_at_Γ_in_cm⁻¹": 116, "highest_vibration_at_Γ_without_the_longitudinal_shift_in_cm⁻¹": 577}, "structure": {"cell": {"a": 3.881, "c": 12.544}, "sites": [["Sr", "4e", 0, 0, 0.3546], ["Ti", "2a", 0, 0, 0], ["O", "4c", 0, 0.5, 0], ["O", "4e", 0, 0, 0.1573]], "relaxed_in": "PBE0", "starting_structure": "a measured one from the Crystallography Open Database"}, "notes_on_the_results": {"notes": ["Optical vibrations at Γ in cm⁻¹, each with the element that has the largest share of its kinetic energy: 116 (×2, 99% Sr), 126 (×2, 78% O), 185 (×2, 80% Ti), 203 (99% Sr), 212 (40% O), 245 (×2, 99% O), 282 (×2, 99% O), 316 (100% O), 347 (52% Ti), 498 (89% O), 545 (×2, 100% O), 577 (99% O). In a polar crystal these are the transverse frequencies.", "Each element's frequency in cm⁻¹, if one of its atoms moved in every primitive cell, all in step, with the other atoms held, as a root mean square over sites and directions: Sr 136, Ti 226 and O 368. That leaves out the forces between an atom and its own copies, the nearest 3.9 Å away, so an atom that moved alone could be far faster. The root mean square of all the frequencies at Γ, with the three acoustic ones as zero, is 300 cm⁻¹."]}, "run_times": {"this_calculation": ["Our DFT code, PBE0 DFPT Γ-point phonons with their ground state (7 atoms, 147 k-points): 20 min on 16 vCPUs (Intel Xeon)."]}}